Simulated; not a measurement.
{"formula": "ZnFe(CO3)2", "space_group": "P-1", "property": "phonon spectrum", "method": {"name": "harmonic phonons by finite displacements in r²SCAN+U", "program": "The DFT code for the forces and phonopy 4.13 for the interpolation, with our own scripts for the force constants and sums", "known_error": "In our tests of r²SCAN on magnetic insulators, mostly with a U, the highest optical frequency at Γ, without any longitudinal shift, was typically 1% from the measured one and at worst 35% (17 crystals), and the entropy, which lacks the spins' part, up to 22% too low (4)."}, "notes": ["The force constants are from frozen waves at 8 distinct wavevectors, on a superlattice that is at least 9 Å across.", "The LO–TO splitting is from Born charges and ε∞ found by perturbation theory with PBEsol+U, on the crystal as relaxed in PBEsol+U, with a U of 3.5 eV on Fe, so the longitudinal modes and the highest frequency are less sure than the rest.", "The optical frequencies at Γ are without the shift of the longitudinal modes.", "On a superlattice under 10 Å across the displacements may be off by 5% or more, since it has few of the long waves on which they rest.", "The sums over the modes are given whether or not the crystal survives to each temperature, and leave out anharmonicity, thermal expansion and the spins' part.", "An instability between the calculated wavevectors could be missed, as could a weak one to a uniform strain.", "The Debye temperature is that of a Debye spectrum with the same mean frequency, and can lie far from the usual one, which rests on the sound waves.", "The dispersion's lines are in the reciprocal axes of the conventional cell, and run from Γ up to the wave that doubles the primitive cell. A point with * is interpolated, which is least sure for the lowest branches, and can make a real mode imaginary. At ζ = 0 the longitudinal modes have their shift for that direction. On a superlattice under 10 Å across, a low mode with * can be off by half or more, as one was in our test of HfVGe.", "Wavevectors q are in the reciprocal axes of the conventional cell.", "The remaining notes are on the crystal's structure and ground state.", "The crystal's structure is within 0.1 Å of space group R-3.", "In our tests on oxides, the gap in r²SCAN with a U missed measured ones by 0.5 eV on average, and was about as often too wide as too narrow.", "r²SCAN+U can choose the wrong magnetic order, or give one to a crystal that really has none.", "With a U, an order of the d orbitals can distort a crystal far more than it really does."], "caution": "Some of these results are doubtful; see the notes after them.", "values": {"has_imaginary_modes": false, "highest_frequency_cm-1": 1565, "optical_frequencies_at_gamma_cm-1": [164, 169, 170, 178, 200, 202, 206, 235, 281, 289, 293, 307, 308, 347, 400, 711, 724, 734, 737, 847, 855, 1095, 1095, 1381, 1401, 1415, 1420], "highest_longitudinal_frequency_at_gamma_cm-1": 1565, "frequencies_at_zone_boundary_cm-1": {"q = (0, 0, 1/2)": [81, 105, 109, 109, 165, 186, 198, 205, 222, 223, 257, 265, 267, 299, 302, 311, 385, 406, 716, 727, 730, 731, 861, 862, 1095, 1096, 1379, 1403, 1417, 1419], "q = (0, 1/2, 0)": [112, 123, 135, 154, 173, 179, 192, 200, 227, 235, 261, 262, 291, 309, 313, 319, 365, 366, 707, 714, 729, 730, 850, 853, 1092, 1093, 1385, 1436, 1504, 1507], "q = (1/2, 1/2, 1/2)": [113, 127, 135, 156, 159, 183, 210, 212, 221, 229, 254, 263, 294, 322, 335, 347, 348, 350, 707, 712, 729, 732, 851, 854, 1091, 1093, 1413, 1449, 1463, 1518], "q = (1/2, 0, 0)": [114, 123, 138, 153, 160, 178, 205, 210, 227, 236, 251, 264, 294, 322, 341, 347, 347, 353, 702, 715, 725, 729, 850, 854, 1091, 1093, 1399, 1440, 1474, 1531], "q = (0, 1/2, 1/2)": [116, 123, 134, 161, 164, 180, 194, 208, 218, 236, 256, 271, 294, 329, 331, 342, 342, 352, 705, 716, 727, 731, 848, 855, 1091, 1094, 1380, 1434, 1474, 1511], "q = (1/2, 1/2, 0)": [122, 130, 139, 148, 172, 179, 182, 206, 236, 239, 261, 265, 272, 310, 317, 322, 358, 369, 710, 711, 730, 732, 852, 853, 1092, 1092, 1427, 1432, 1514, 1516], "q = (1/2, 0, 1/2)": [125, 129, 138, 143, 177, 179, 188, 204, 236, 237, 263, 265, 292, 310, 313, 324, 363, 365, 707, 713, 726, 729, 852, 853, 1092, 1092, 1421, 1426, 1504, 1517]}, "dispersion_cm-1": {"(ζ, 0, 0)": {"ζ = 0": [0, 0, 0, 164, 169, 172, 184, 201, 206, 223, 239, 281, 289, 295, 308, 340, 377, 400, 711, 724, 734, 739, 850, 855, 1095, 1095, 1381, 1409, 1420, 1533], "ζ = 1/4*": [73, 92, 135, 154, 169, 173, 194, 206, 212, 244, 247, 272, 280, 314, 319, 330, 361, 384, 712, 719, 727, 730, 849, 855, 1090, 1095, 1392, 1423, 1443, 1535], "ζ = 1/2": [114, 123, 138, 153, 160, 178, 205, 210, 227, 236, 251, 264, 294, 322, 341, 347, 347, 353, 702, 715, 725, 729, 850, 854, 1091, 1093, 1399, 1440, 1474, 1531]}, "(0, ζ, 0)": {"ζ = 0": [0, 0, 0, 165, 169, 176, 178, 201, 203, 227, 235, 281, 289, 307, 308, 347, 362, 400, 711, 724, 734, 739, 848, 855, 1095, 1095, 1381, 1412, 1420, 1545], "ζ = 1/4*": [62, 67, 139, 165, 172, 174, 184, 204, 214, 244, 252, 262, 287, 305, 320, 323, 351, 387, 705, 727, 729, 733, 849, 854, 1093, 1095, 1382, 1423, 1457, 1534], "ζ = 1/2": [112, 123, 135, 154, 173, 179, 192, 200, 227, 235, 261, 262, 291, 309, 313, 319, 365, 366, 707, 714, 729, 730, 850, 853, 1092, 1093, 1385, 1436, 1504, 1507]}, "(0, 0, ζ)": {"ζ = 0": [0, 0, 0, 169, 170, 173, 201, 202, 206, 228, 241, 281, 289, 293, 307, 308, 396, 400, 711, 724, 734, 737, 855, 864, 1095, 1095, 1381, 1401, 1415, 1420], "ζ = 1/4*": [47, 55, 97, 139, 151, 189, 198, 212, 219, 220, 245, 273, 281, 295, 306, 309, 389, 405, 713, 725, 732, 735, 857, 864, 1095, 1096, 1380, 1402, 1415, 1420], "ζ = 1/2": [81, 105, 109, 109, 165, 186, 198, 205, 222, 223, 257, 265, 267, 299, 302, 311, 385, 406, 716, 727, 730, 731, 861, 862, 1095, 1096, 1379, 1403, 1417, 1419]}}, "density_of_states": {"bin_width_cm-1": 100, "percent_of_modes": [3, 20, 21, 16, 0, 0, 0, 13, 7, 0, 7, 0, 0, 1, 9, 3]}, "mean_frequency_cm-1": 559, "mean_frequency_by_element_cm-1": {"Zn": 164, "Fe": 199, "C": 1014, "O": 534}, "debye_temperature_of_the_mean_frequency_K": 1073, "widest_gap_cm-1": 296, "branch_groups": [{"branches": 18, "range_cm-1": [0, 406], "kinetic_energy_percent": {"O": 60, "Fe": 17, "Zn": 17}}, {"branches": 4, "range_cm-1": [702, 739], "kinetic_energy_percent": {"O": 93}}, {"branches": 2, "range_cm-1": [847, 864], "kinetic_energy_percent": {"C": 76, "O": 24}}, {"branches": 2, "range_cm-1": [1088, 1097], "kinetic_energy_percent": {"O": 100}}, {"branches": 4, "range_cm-1": [1375, 1565], "kinetic_energy_percent": {"C": 74, "O": 26}}], "zero_point_energy_meV_per_atom": 104.0, "vibrational_free_energy_meV_per_atom": {"50 K": 104, "100 K": 103, "200 K": 96, "298 K": 82, "600 K": 11, "1000 K": -132}, "vibrational_entropy_J_per_K_mol_atoms": {"50 K": 0.7, "100 K": 3.6, "200 K": 10.3, "298 K": 15.9, "600 K": 28.6, "1000 K": 39.8}, "isochoric_heat_capacity_J_per_K_mol_atoms": {"50 K": 2.0, "100 K": 6.8, "200 K": 12.4, "298 K": 15.5, "600 K": 20.6, "1000 K": 23.0}, "isochoric_specific_heat_at_298_K_J_per_g_K": 0.644, "mean_on_site_force_constant_N_per_m": {"Zn": 126, "Fe": 155, "C": 891, "O": 402}, "rms_displacement_along_one_axis_at_298_K_Å": {"Zn": 0.084, "Fe": 0.078, "C": 0.076, "O": 0.088}, "rms_displacement_along_one_axis_at_0_K_Å": {"Zn": 0.043, "Fe": 0.042, "C": 0.049, "O": 0.057}, "rms_displacement_by_axis_at_298_K_Å": {"Zn": {"a": 0.082, "b": 0.081, "c": 0.087}, "Fe": {"a": 0.076, "b": 0.076, "c": 0.082}, "C": {"a": 0.073, "b": 0.074, "c": 0.079}, "O": {"a": 0.081, "b": 0.081, "c": 0.097}}}, "structure": {"cell": {"a": 4.652, "b": 4.683, "c": 5.722, "alpha": 90.5, "beta": 113.71, "gamma": 119.7}, "sites": [["Zn", "1a", 0, 0, 0], ["Fe", "1g", 0, 0.5, 0.5], ["C", "2i", 0.4957, 0.7489, 0.245], ["O", "2i", 0.2233, 0.474, 0.2472], ["O", "2i", 0.2267, 0.2481, 0.7546], ["O", "2i", 0.4904, 0.0206, 0.2451]], "relaxed_in": "r²SCAN+U (U = 2.5 eV on Fe)", "starting_structure": "a calculated one, made by putting other elements into a structure from the Materials Project or the Crystallography Open Database and relaxing it with the learned potential PET-OMat"}, "ground_state": {"method": "r²SCAN+U", "program": "dft", "energy_above_hull_meV_per_atom": 0, "magnetic_order": "antiferromagnetic"}, "notes_on_the_results": {"notes": ["The zone's boundary is listed only where a wave doubles the cell. The softest mode there has 46% of its kinetic energy on Zn, 44% on O and 10% on C, and moves the atoms mostly along b. Zn moves furthest.", "The forces are those of its calculated antiferromagnetic order at 0 K.", "Its d or f orbitals are ordered, and how its modes split depends on which of their states the search found.", "The remaining notes are on the crystal's structure and ground state.", "The crystal's relaxation began in space group R-3 with 10 atoms in the primitive cell, and didn't keep that symmetry."]}, "run_times": {"this_property": ["r²SCAN+U single point, 153 runs (spin-polarised): from 30 s (20 atoms, 108 k-points) to 2.7 min (40 atoms, 54 k-points) on 16 vCPUs, summing to 3.6 h.", "PBEsol+U single point, 4 runs (20 atoms, spin-polarised): from 10 s (32 k-points, light settings) to 30 s (54 k-points) on 4 vCPUs (AMD EPYC), summing to 72 s.", "PBEsol+U single point (20 atoms, 224 k-points, spin-polarised): 19 s on 16 vCPUs (AMD EPYC).", "PBEsol+U search for the lowest filling of the orbitals, 2 runs (20 atoms, 18 k-points, spin-polarised, light settings): 6 to 32 s each on 4 vCPUs (AMD EPYC).", "PBEsol+U relaxation (20 atoms, 54 k-points, spin-polarised, 6 steps): 15 s on 16 vCPUs (AMD EPYC).", "PBEsol+U single point with band energies, 3 runs (20 atoms, 224 k-points, spin-polarised): from 18 s (bands at 15 k-points) to 40 s (bands at 200 k-points) on 16 vCPUs (AMD EPYC), summing to 79 s.", "PBEsol+U DFPT permittivity and Born charges with their ground state (20 atoms, 54 k-points, spin-polarised): 1.7 min on 16 vCPUs (AMD EPYC).", "phonopy, phonon spectrum and thermal properties from given force constants (10 atoms): 6 s on 4 vCPUs (AMD EPYC).", "phonopy, phonon density of states from given force constants (10 atoms): 4 s on 4 vCPUs (AMD EPYC).", "phonopy, phonon dispersion from given force constants (10 atoms): 2 s on 4 vCPUs (AMD EPYC).", "Together these used 59 vCPU-hours."]}}